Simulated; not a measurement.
{"material": "amorphous SiO₂/largely crystalline HfO₂ with an oxide layer of 50% Ca and 50% V", "family": "dipole layers between amorphous silica and largely crystalline hafnia", "design": {"dopant": "V", "codopant": "Ca", "share": 50}, "added_cations_1e14_per_cm2": {"Ca": 3.63, "V": 3.63}, "method": "Learned potentials made this structure. NEP89 quenched the two films, and PET-MAD relaxed them, and then, with every mass set to 25 u, melted the middle of the stack at 5000 K, held it at 3200 K for 4.5 ps, cooled it to 1400 K in 9 ps and then to 100 K, and relaxed it. r²SCAN at 500 eV (PAW, Γ point, dipole correction) then relaxed it for up to 12 steps, towards 0.12 eV/Å. Atoms tagged 0 stayed where the potentials put them, and those tagged 2 moved as one body. The undoped stacks' and crystalline oxides' values were calculated beforehand in the DFT code, with the same PAW files. A threshold shift is the vacuum step of a blank, which is the same stack with a layer of HfO₂, less this stack's.", "check_against_measurements": "This method missed its check: for six elements, differences between mean shifts were 0.32 V off, where 0.25 was allowed and predicting no change gives 0.44. That supports a large change's direction, and not its size. The other quantities are unchecked. No measured shift was compared for Ca. No measured shift was compared for V.", "limits": "There is no silicon channel, gate metal or fixed charge, and the layer was put at the interface by hand. The potentials have no explicit long-range electrostatics. PET-MAD's energies favour large dipoles more than r²SCAN's do, so it probably exaggerates differences between layers. The slab's free faces can set its gap. The melt's height is fixed by an assumed volume for each oxide, which the added thickness mostly repeats.", "note": "This is one small glass. Its step scatters from glass to glass by 0.6 to 1.2 V, depending on the layer, so only the mean of many is a prediction. A state's shares are as the DFT code divides it among the atoms, and another division would give other shares.", "zero_of_the_shifts": "The blank only adds HfO₂ to HfO₂, which should shift nothing, yet its vacuum step lies 0.26 ± 0.05 V from that of the stack with no layer, for an unknown cause. So the zero of these shifts is unsure by about that much, and those from the blank were mostly more negative than the measured ones.", "threshold_shift_of_all_cells_V": {"mean": -0.454, "standard_error": 0.074, "cells": 126, "mean_from_the_stack_with_no_layer": -0.197}, "r2SCAN": {"vacuum_step_hafnia_less_silica_eV": -0.008, "slab_gap_eV": 2.254, "highest_filled_state_shares": {"O": 0.95, "Si": 0.0, "Hf": 0.05, "V": 0.0, "Ca": 0.0}, "lowest_empty_state_shares": {"O": 0.28, "Si": 0.01, "Hf": 0.0, "V": 0.71, "Ca": 0.0}, "threshold_shift_V": -1.632, "largest_force_left_eV_per_angstrom": 0.088, "dopants": {"Ca": {"effective_coordination_number": 5.02, "oxygen_bond_angstrom": 2.316, "share_of_its_oxygens_on_Si": 0.26, "share_of_its_oxygens_on_Hf": 0.47}, "V": {"effective_coordination_number": 3.79, "oxygen_bond_angstrom": 1.702, "share_of_its_oxygens_on_Si": 0.2, "share_of_its_oxygens_on_Hf": 0.4}}, "Si_O_Si_bridges": 44, "oxygens_on_one_Si": 7, "O_O_bonds": 0}, "HSE06_on_that_structure": {"vacuum_step_hafnia_less_silica_eV": -0.047, "slab_gap_eV": 3.476}, "structure_from_the_learned_potentials": {"cell_angstrom": [10.5, 10.5, 29.0], "elements": "O O Si O Si O Si O O O O Si O Si O O Si O O O O O O Si O O O O Si O O O Si Si Si O O Si O O Si O Si O O Si Si O O Si O Si Si O Si Si O O O O O O O O O O O Si O O Si Si O O Hf Hf O O O Hf Hf O O O O Hf Hf O Hf O Hf Hf O O O O O O O Hf Hf O O O O O O O O O Hf Hf O O O Hf Hf O O Hf O Hf O O O O Hf O Hf Hf O Hf Hf O O O O O Hf O Hf O O O O O O V V O O Ca Ca Ca O O O O O O V Ca O V O O", "tags": "0000110011101101010100000011000010000101101100111010111101000110010010101112212211121221222121112122111121111221121212222122211122211222121212211111111111111111111111", "positions_angstrom": [[2.664, 7.051, 7.401], [5.564, 3.476, 7.873], [6.219, 0.589, 6.903], [2.446, 10.055, 8.813], [3.813, 3.187, 11.741], [6.968, 0.138, 12.54], [6.163, 3.412, 6.372], [1.375, 8.033, 5.368], [9.588, 0.1, 12.566], [6.71, 6.422, 9.941], [0.024, 8.189, 11.976], [8.824, 4.387, 7.19], [5.224, 6.116, 12.034], [8.261, 0.747, 13.285], [7.292, 1.156, 8.015], [0.571, 5.662, 11.083], [5.41, 6.345, 5.879], [4.151, 7.109, 9.743], [6.736, 7.254, 5.569], [0.225, 10.109, 10.16], [0.376, 8.959, 7.62], [8.032, 5.595, 7.87], [9.531, 3.603, 8.43], [0.558, 3.048, 8.452], [3.46, 4.846, 8.451], [6.916, 9.828, 6.168], [4.862, 3.363, 12.899], [5.915, 0.514, 10.219], [0.179, 8.973, 6.021], [4.008, 6.889, 5.185], [3.392, 2.081, 8.473], [5.607, 4.732, 5.555], [1.153, 4.175, 11.29], [7.649, 8.38, 6.36], [3.836, 6.4, 8.328], [9.908, 4.815, 6.05], [5.872, 1.86, 5.906], [0.26, 9.842, 11.762], [5.21, 6.528, 7.477], [1.265, 7.804, 9.75], [3.037, 0.562, 12.819], [7.77, 8.082, 7.97], [5.428, 7.063, 10.802], [9.228, 7.052, 9.87], [9.162, 8.438, 5.722], [3.307, 0.58, 7.85], [7.921, 6.798, 8.943], [8.214, 0.439, 14.86], [2.966, 1.802, 11.754], [0.934, 4.253, 5.944], [2.684, 4.365, 11.718], [4.21, 3.451, 8.736], [6.934, 1.544, 9.547], [4.143, 6.716, 15.882], [1.08, 9.248, 9.032], [5.765, 10.1, 11.601], [0.987, 2.714, 5.322], [4.649, 3.364, 10.305], [1.383, 4.032, 7.473], [1.86, 5.415, 5.311], [4.829, 0.07, 7.599], [1.04, 3.203, 9.985], [1.659, 10.168, 12.515], [2.594, 0.757, 6.395], [7.766, 3.491, 6.391], [7.53, 2.709, 10.331], [0.278, 0.039, 5.515], [2.464, 6.873, 5.781], [5.932, 8.586, 11.115], [0.528, 1.597, 7.704], [0.115, 7.135, 10.678], [1.073, 1.298, 6.174], [8.874, 8.326, 15.139], [7.242, 6.342, 16.67], [8.868, 5.26, 19.675], [2.477, 8.628, 23.395], [1.007, 8.631, 22.001], [2.281, 1.281, 17.409], [8.978, 8.639, 21.794], [2.479, 1.626, 23.394], [8.945, 8.716, 19.654], [10.13, 1.438, 18.132], [5.408, 0.07, 16.461], [1.332, 10.379, 23.815], [7.988, 9.558, 17.504], [2.478, 5.124, 23.392], [10.395, 3.377, 22.279], [2.28, 3.237, 19.776], [7.732, 5.13, 23.379], [3.776, 6.877, 23.765], [5.141, 6.879, 22.289], [3.397, 1.612, 19.761], [3.775, 10.377, 23.77], [7.338, 3.698, 16.585], [10.434, 8.596, 18.269], [5.33, 8.522, 18.349], [8.978, 1.629, 21.797], [7.206, 1.866, 18.575], [1.01, 5.127, 21.996], [5.139, 10.378, 22.291], [3.396, 5.053, 19.648], [2.627, 8.569, 17.795], [4.893, 10.357, 20.138], [2.386, 6.952, 19.844], [3.724, 8.632, 21.809], [4.764, 5.148, 18.124], [10.185, 6.878, 20.173], [4.85, 3.364, 20.098], [2.731, 8.846, 14.932], [6.254, 8.63, 21.995], [5.142, 3.378, 22.288], [3.943, 1.315, 16.184], [9.723, 3.386, 20.065], [6.256, 1.627, 22.002], [7.726, 7.131, 19.509], [10.397, 6.879, 22.277], [3.683, 8.585, 19.656], [9.029, 6.882, 23.747], [6.586, 10.376, 23.813], [7.731, 8.63, 23.38], [8.982, 5.13, 21.794], [6.121, 6.632, 18.42], [1.331, 3.379, 23.815], [9.027, 10.381, 23.757], [3.728, 1.625, 21.808], [2.356, 10.326, 19.684], [0.929, 10.408, 18.181], [1.321, 6.994, 16.159], [7.733, 1.627, 23.385], [10.393, 10.381, 22.282], [3.776, 3.374, 23.764], [6.15, 10.474, 18.367], [8.855, 1.498, 19.663], [6.256, 5.13, 21.994], [6.586, 3.382, 23.81], [1.334, 6.876, 23.81], [4.895, 6.799, 20.167], [9.026, 3.38, 23.75], [0.96, 6.769, 18.339], [3.728, 5.124, 21.808], [5.827, 3.352, 18.079], [1.01, 1.63, 22.0], [6.588, 6.88, 23.808], [10.217, 10.401, 20.135], [7.651, 10.247, 19.887], [4.7, 3.139, 16.23], [8.351, 2.383, 13.169], [2.894, 7.775, 16.179], [9.351, 3.852, 13.329], [0.397, 3.491, 12.574], [2.136, 5.171, 18.075], [6.591, 4.342, 11.757], [0.562, 8.376, 14.515], [0.791, 3.399, 18.051], [6.865, 4.99, 14.345], [4.71, 1.586, 18.265], [0.047, 10.045, 16.122], [7.093, 4.727, 19.023], [8.732, 4.972, 12.357], [9.979, 5.369, 18.04], [7.796, 5.027, 15.718], [4.642, 4.843, 14.637], [9.466, 4.548, 14.917], [8.86, 9.721, 16.0], [3.157, 1.07, 14.322], [4.344, 10.224, 12.322]]}, "structure_after_r2SCAN": {"cell_angstrom": [10.5, 10.5, 29.0], "elements": "O O Si O Si O Si O O O O Si O Si O O Si O O O O O O Si O O O O Si O O O Si Si Si O O Si O O Si O Si O O Si Si O O Si O Si Si O Si Si O O O O O O O O O O O Si O O Si Si O O Hf Hf O O O Hf Hf O O O O Hf Hf O Hf O Hf Hf O O O O O O O Hf Hf O O O O O O O O O Hf Hf O O O Hf Hf O O Hf O Hf O O O O Hf O Hf Hf O Hf Hf O O O O O Hf O Hf O O O O O O V V O O Ca Ca Ca O O O O O O V Ca O V O O", "tags": "0000110011101101010100000011000010000101101100111010111101000110010010101112212211121221222121112122111121111221121212222122211122211222121212211111111111111111111111", "positions_angstrom": [[2.664, 7.051, 7.401], [5.564, 3.476, 7.873], [6.219, 0.589, 6.903], [2.446, 10.055, 8.813], [3.796, 3.097, 11.73], [6.814, 0.03, 12.674], [6.163, 3.412, 6.372], [1.375, 8.033, 5.368], [9.427, -0.101, 12.378], [6.712, 6.39, 9.893], [0.035, 8.035, 11.917], [8.824, 4.387, 7.19], [5.21, 6.035, 11.959], [8.224, 0.522, 13.285], [7.292, 1.156, 8.015], [0.582, 5.563, 11.053], [5.41, 6.345, 5.879], [4.159, 7.127, 9.722], [6.736, 7.254, 5.569], [0.16, 9.975, 10.104], [0.376, 8.959, 7.62], [8.032, 5.595, 7.87], [9.531, 3.603, 8.43], [0.558, 3.048, 8.452], [3.46, 4.846, 8.451], [6.916, 9.828, 6.168], [4.837, 3.191, 12.899], [6.031, 0.437, 10.231], [0.179, 8.973, 6.021], [4.008, 6.889, 5.185], [3.392, 2.081, 8.473], [5.607, 4.732, 5.555], [1.178, 4.082, 11.274], [7.649, 8.38, 6.36], [3.836, 6.4, 8.328], [9.908, 4.815, 6.05], [5.872, 1.86, 5.906], [0.187, 9.693, 11.708], [5.21, 6.528, 7.477], [1.307, 7.72, 9.692], [2.981, 0.391, 12.674], [7.77, 8.082, 7.97], [5.445, 7.012, 10.773], [9.266, 6.988, 9.807], [9.162, 8.438, 5.722], [3.307, 0.58, 7.85], [7.924, 6.79, 8.932], [8.387, 0.103, 14.822], [2.923, 1.73, 11.738], [0.934, 4.253, 5.944], [2.697, 4.298, 11.709], [4.21, 3.451, 8.736], [6.987, 1.514, 9.566], [4.264, 6.142, 15.751], [1.104, 9.192, 9.023], [5.76, 9.996, 11.577], [0.987, 2.714, 5.322], [4.637, 3.312, 10.303], [1.383, 4.032, 7.473], [1.86, 5.415, 5.311], [4.829, 0.07, 7.599], [1.078, 3.137, 9.958], [1.585, 10.086, 12.374], [2.594, 0.757, 6.395], [7.766, 3.491, 6.391], [7.55, 2.709, 10.323], [0.278, 0.039, 5.515], [2.464, 6.873, 5.781], [6.025, 8.502, 11.097], [0.528, 1.597, 7.704], [0.152, 7.032, 10.605], [1.073, 1.298, 6.174], [8.784, 7.864, 14.607], [7.386, 5.707, 16.583], [8.926, 4.287, 19.441], [2.529, 7.657, 23.134], [1.059, 7.66, 21.74], [2.349, 0.437, 17.349], [9.03, 7.668, 21.533], [2.531, 0.655, 23.133], [9.047, 7.727, 19.432], [10.166, 0.444, 17.87], [5.395, -0.903, 16.189], [1.383, 9.408, 23.554], [8.031, 8.737, 17.111], [2.53, 4.153, 23.131], [10.447, 2.406, 22.018], [2.35, 2.326, 19.572], [7.784, 4.159, 23.118], [3.828, 5.906, 23.503], [5.193, 5.908, 22.028], [3.435, 0.67, 19.504], [3.827, 9.406, 23.508], [7.42, 3.024, 16.389], [10.525, 7.62, 18.02], [5.399, 7.595, 18.151], [9.03, 0.658, 21.536], [7.308, 0.926, 18.284], [1.062, 4.156, 21.735], [5.191, 9.407, 22.03], [3.457, 4.112, 19.349], [2.774, 8.039, 17.449], [4.952, 9.425, 19.884], [2.461, 6.06, 19.392], [3.776, 7.661, 21.548], [4.836, 4.234, 17.793], [10.27, 5.873, 19.896], [4.909, 2.44, 19.81], [2.676, 8.093, 14.58], [6.305, 7.659, 21.734], [5.194, 2.407, 22.027], [3.986, 0.418, 16.053], [9.782, 2.412, 19.791], [6.308, 0.656, 21.741], [7.795, 6.179, 19.341], [10.449, 5.908, 22.016], [3.729, 7.703, 19.4], [9.08, 5.911, 23.486], [6.637, 9.406, 23.552], [7.782, 7.659, 23.119], [9.033, 4.16, 21.533], [6.167, 5.717, 18.276], [1.383, 2.408, 23.554], [9.079, 9.41, 23.496], [3.779, 0.654, 21.547], [2.392, 9.384, 19.544], [1.005, 9.44, 17.993], [1.448, 6.212, 15.973], [7.785, 0.656, 23.123], [10.445, 9.41, 22.02], [3.828, 2.403, 23.503], [6.21, 9.52, 18.077], [8.914, 0.517, 19.403], [6.308, 4.159, 21.733], [6.638, 2.411, 23.549], [1.386, 5.905, 23.549], [4.912, 5.831, 19.923], [9.078, 2.409, 23.489], [0.966, 5.737, 17.999], [3.779, 4.154, 21.547], [5.943, 2.407, 17.901], [1.061, 0.659, 21.738], [6.639, 5.91, 23.547], [10.283, 9.428, 19.878], [7.73, 9.248, 19.558], [4.872, 2.163, 16.088], [8.36, 2.15, 13.151], [2.957, 7.144, 15.91], [9.354, 3.612, 13.202], [0.431, 3.313, 12.504], [2.178, 4.158, 17.769], [6.538, 4.292, 11.845], [0.492, 7.469, 14.309], [0.838, 2.385, 17.842], [6.916, 4.474, 14.262], [4.812, 0.622, 18.053], [0.117, 9.14, 15.895], [7.118, 3.81, 18.866], [8.752, 4.77, 12.259], [9.978, 4.381, 17.743], [7.885, 4.414, 15.617], [4.723, 4.077, 14.973], [9.567, 4.258, 14.793], [8.904, 9.1, 15.681], [3.139, 0.654, 14.228], [4.243, 10.071, 12.061]]}, "run_times": ["melt and quench of 2 cells with the learned potential PET-MAD, 64 runs (166 atoms): 2,355 to 5,177 s each on 4 vCPUs (AMD EPYC, Intel Xeon).", "r²SCAN relaxation, 128 runs (166 atoms): 123 to 894 s each on 16 vCPUs (AMD EPYC, Intel Xeon).", "HSE06 single point, 4 runs (166 atoms): 862 to 1,132 s each on 16 vCPUs (Intel Xeon)."]}